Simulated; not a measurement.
{"formula": "ZnGa2Te2S2", "space_group": "P1", "property": "second-order optical susceptibility", "method": {"name": "r²SCAN perturbation theory to third order, for the electrons at low frequency with the ions held, on the structure from r²SCAN+rVV10", "program": "The DFT code, with our own scripts for the figures over directions", "known_error": "In our tests on 17 crystals with gaps over 1.5 eV in r²SCAN, a main entry was typically 15% from the one measured with infrared light and at worst 3 times it, in NaNO₂, and small entries were far rougher."}, "notes": ["The response has local fields but no excitons, and keeps r²SCAN's own gap, which is about 1.9 eV on its k-mesh, though a mesh can miss the band edges.", "d is half of χ⁽²⁾, in Voigt's notation with x along a, y along b and z normal to both. Symmetry, and Kleinman's at low frequency, gives the entries that aren't listed, and all change sign in the inverted crystal.", "A powder's d is Kurtz and Perry's root mean square over orientations, which ignores phase matching. The largest d is a size, without its sign.", "The values leave out spin–orbit coupling.", "The remaining notes are on the crystal's structure and ground state.", "The gap in r²SCAN+rVV10 is typically 20 to 30% too narrow, by our tests."], "values": {"powder_d_pm_per_V": 45.2, "largest_d_with_pump_and_harmonic_polarised_alike_pm_per_V": 86.3, "light_polarised_for_that_d": "at θ = 51° from z and φ = −56° from x", "d_pm_per_V": {"d14": -48.0, "d23": -21.0, "d32": 13.7, "d22": -13.3, "d33": 12.8, "d12": 8.52, "d11": -6.3, "d16": 3.59, "d31": -1.55, "d13": -0.44}, "refractive_indices_for_light_polarised": {"at θ = 84° from z and φ = −178° from x": 2.633, "at θ = 56° from z and φ = 87° from x": 2.704, "at θ = 35° from z and φ = −80° from x": 2.824}, "miller_ratio_pm_per_V": 0.172}, "structure": {"cell": {"a": 5.531, "b": 5.727, "c": 6.741, "alpha": 113.03, "beta": 113.61, "gamma": 90.2}, "sites": [["Zn", "1a", 0, 0, 0], ["Ga", "1a", 0.2795, 0.7742, 0.4919], ["Ga", "1a", 0.4944, 0.5486, 0.9857], ["Te", "1a", 0.092, 0.1563, 0.7146], ["Te", "1a", 0.864, 0.3994, 0.2704], ["S", "1a", 0.3802, 0.8897, 0.2371], ["S", "1a", 0.6279, 0.6567, 0.7453]], "relaxed_in": "r²SCAN+rVV10", "starting_structure": "a calculated one from the Open Quantum Materials Database"}, "ground_state": {"method": "r²SCAN+rVV10", "program": "dft", "energy_above_hull_meV_per_atom": 38, "magnetic_order": "none"}, "notes_on_the_results": {"notes": ["Miller's ratio is the powder's d over the cube of the mean linear susceptibility. The run bounds its own numerical error at 0.02 pm/V in an entry of d."]}, "run_times": {"this_property": ["r²SCAN DFPT Raman tensors and χ⁽²⁾ with their ground state (7 atoms, 4×4×4 k-mesh, 336-point k-mesh for the density and further k-points of its own for the field's response): 14 min on 16 vCPUs (Intel Xeon)."]}}